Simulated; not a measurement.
{"formula": "ZrVGe", "space_group": "P4/nmm", "property": "magnetic ordering temperature, exchange couplings and magnons", "method": {"name": "r²SCAN linear response, with a classical Monte Carlo", "program": "The DFT code and UppASD 6.0.2"}, "notes": ["The spins are turned slightly, with all the electrons free to relax, and the energy is mapped on E = −Σ J e·e over pairs of unit vectors, so a positive J favours parallel spins.", "The Curie–Weiss temperature is much rougher than an ordering temperature, and can have the wrong sign where couplings compete.", "A coupling's neighbours are the number of such pairs that an atom of its first site has, on average."], "caution": "Some of these results are doubtful; see the notes after them.", "values": {"neel_temperature_K": 350, "mean_field_temperature_K": 688, "curie_weiss_temperature_K": -1060, "model_keeps_the_order": true, "magnon_bandwidth_meV": 556, "mean_spins_with_what_they_induce_μB": {"V": 0.79}, "chief_couplings": [{"pair": "V–V", "distance_Å": 2.64, "neighbours": 4, "spins": "opposed", "J_meV": -54.3}, {"pair": "V–V", "distance_Å": 3.73, "neighbours": 4, "spins": "parallel", "J_meV": -19.5}, {"pair": "V–V", "distance_Å": 5.27, "neighbours": 4, "spins": "parallel", "J_meV": 9.9}, {"pair": "V–V", "distance_Å": 7.79, "neighbours": 8, "spins": "parallel", "J_meV": -0.7}]}, "structure": {"origin_choice": 2, "cell": {"a": 3.728, "c": 7.335}, "sites": [["Zr", "2c", 0.25, 0.25, 0.3609], ["V", "2a", 0.75, 0.25, 0], ["Ge", "2c", 0.25, 0.25, 0.7514]], "relaxed_in": "r²SCAN", "starting_structure": "a calculated one from the Open Quantum Materials Database"}, "ground_state": {"method": "r²SCAN", "program": "dft", "energy_above_hull_meV_per_atom": 0, "magnetic_order": "antiferromagnetic"}, "notes_on_the_results": {"notes": ["The state that began with all its spins parallel has lost its moments, and lies 12 meV per spin above this order in r²SCAN, which is far less than parallel spins do in the model. So its spins don't follow the model, and none of these values can be relied on.", "In this calculation it is a metal.", "All of one atom's couplings add up to: V +178 meV. In such a sum each counts as positive where it favours this order. The model fades them out between 12 and 24 Å, and each sum is of the faded ones, though the chief couplings are given whole. In the model, parallel spins lie 226 meV per spin above this order, with the structure held.", "In the model this order is stable against every small turn, so no spiral, canting or other order lies lower.", "Moments this small change their size as they turn, which the model leaves out, so the temperatures may be wrong by a factor of two or more. Couplings that oppose this order cancel 42% of those that favour it. The Monte Carlo's figure is sensitive to errors in that share.", "The magnons are from linear spin-wave theory without anisotropy, and long waves travel at 120 km/s in the fastest direction. The long waves' speed in the slowest direction couldn't be settled. But the long waves depend too much on distant couplings for that to be given as a value. The higher magnons would be broadened by the electrons' spin flips. The model holds these small moments at a fixed size, so its magnons may be far off.", "The response is on a k-mesh of 676 points, with a smearing of 0.1 eV.", "A metal's distant couplings converge slowly. In our test on 142 metals of up to 16 atoms, by the force theorem, a k-mesh 1.5 times as fine, with the couplings faded out by 36 Å, changed the mean-field temperature by a median 1%. It changed those stiffnesses and magnon speeds that we would give as values by a median 3%, and one in ten by over 14%, and it reversed the order's stability against small turns in 9 of the metals.", "The remaining notes are on the crystal's structure and ground state.", "Only some starts reach its moments, and DFT often gives such a metal moments that the real one lacks, so this one's may not be real."]}, "run_times": {"this_property": ["r²SCAN single point (12 atoms, 72 k-points, spin-polarised, light settings): 14 s on 4 vCPUs (AMD EPYC).", "r²SCAN single point with exchange couplings (12 atoms, 676 k-points, spin-polarised): 15 min on 8 vCPUs (Intel Xeon).", "UppASD, classical Heisenberg Monte Carlo temperature scan with the model's ground state and spin waves (4 spins and 2,308 couplings per cell, supercells of some thousands of spins): 5.9 min on 4 vCPUs (Intel Xeon).", "Together these used 2.5 vCPU-hours."]}}